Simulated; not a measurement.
{"formula": "TiSi2", "space_group": "Fddd", "property": "the elastic constants, and the bulk, shear and Young's moduli", "method": {"name": "small strains, starting from the crystal as relaxed in optB88-vdW", "program": "VASP 6.6.1", "run_in": "optB88-vdW", "as_run": ["VASP strained the relaxed crystal, in optB88-vdW."], "in_general": "The cell is strained slightly along each independent direction, its atoms are relaxed, and the elastic constants are read from the stresses, in the ground state's own method and magnetic order. The moduli are Hill's means for a dense polycrystal at 0 K. They say how a perfect crystal gives at first, and nothing of when it yields or breaks. Our DFT code, VASP or ABINIT gives the forces and stresses, and our own scripts fit the constants to them. Outside our DFT code they also relax the atoms, and they correct VASP's stress for its cutoff."}, "notes": ["VASP strained the relaxed crystal, in optB88-vdW."], "structure": {"origin_choice": 2, "cell": {"a": 4.83, "b": 8.339, "c": 8.558}, "sites": [["Ti", "8a", 0.125, 0.125, 0.125], ["Si", "16f", 0.125, 0.4613, 0.125]], "relaxed_in": "optB88-vdW", "starting_structure": "a measured one from the Crystallography Open Database"}, "values": {"bulk_modulus_in_GPa": 134, "shear_modulus_in_GPa": 106, "Young's_modulus_in_GPa": 251}, "notes_on_the_results": {"notes": ["Elastic constants in GPa (atoms relaxed under strains of about 2%, x along a and y in the plane of a and b): C₁₁ = 286, C₁₂ = 25.8, C₁₃ = 85.1, C₂₂ = 281, C₂₃ = 31.0, C₃₃ = 377, C₄₄ = 70.8, C₅₅ = 101, C₆₆ = 106.", "A polycrystal, by Hill's mean: bulk modulus 134 GPa, shear modulus 106 GPa, Young's modulus 251 GPa, Poisson's ratio 0.19."]}, "run_times": {"this_calculation": ["The learned potential PET-OMat, finite-difference Hessian to precondition DFT's relaxation, 6 runs (6 atoms): 9 to 12 s each on 4 vCPUs (AMD EPYC), summing to 60 s.", "VASP, optB88-vdW relaxation in a fixed cell for the elastic constants, 6 runs (6 atoms, 14×14×14 k-mesh, 3 steps): 7.3 to 9.4 min each on 16 vCPUs, summing to 52 min.", "Together these used 14 vCPU-hours."]}}